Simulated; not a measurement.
{"formula": "RbSrSbS4", "space_group": "P2_1/m", "property": "relaxed structure and formation energy", "method": {"name": "r²SCAN+rVV10", "program": "dft"}, "notes": ["A learned potential took the relaxation's first steps, and DFT finished it. No distortion of lower symmetry was looked for, except any that an order of spins or orbitals brings, so the crystal may be unstable against one.", "The values with spin–orbit coupling rest on a further run, with no atom moved. All the others leave it out.", "The hull is built from a list of measured and predicted phases of these elements, in the same method. Most of those were relaxed by a learned potential and then loosely by DFT, which in a few left the potential's cell as it was.", "A label such as S1 counts that element's sites, in the structure's order.", "Our list of phases has no other structure of this formula, so none was compared.", "The gap in r²SCAN+rVV10 is typically 20 to 30% too narrow, by our tests."], "values": {"formation_energy_eV_per_atom": -1.213, "energy_above_hull_meV_per_atom": 14, "cohesive_energy_eV_per_atom": 3.77, "band_gap_eV": 2.4, "gap_is_direct": true, "least_direct_gap_eV": 2.4, "density_g_per_cm3": 3.38, "volume_Å3_per_atom": 29.72, "magnetic_order": "none", "formation_energy_with_spin_orbit_eV_per_atom": -1.211, "band_gap_with_spin_orbit_eV": 2.4, "least_direct_gap_with_spin_orbit_eV": 2.4, "dimensions_of_bonding": 3, "is_polar": false, "nearest_neighbours_Å": {"Sb–S": 2.32, "Sr–S": 3.04, "Rb–S": 3.32}, "neighbours": {"Rb": "8 S at 3.32 to 3.63 Å", "Sr": "8 S (6 at 3.04 to 3.12 and 2 at 3.68 Å) and 2 Sb at 3.68 Å [1 more S at 4.36 Å]", "Sb": "4 S (1 at 2.32 and 3 at 2.34 Å) [SbS₄ tetrahedron, angles 102 to 113°]", "S1": "1 Sb at 2.34 Å, 3 Sr (1 at 3.04 and 2 at 3.68 Å) and 1 Rb at 3.32 Å", "S2": "1 Sb at 2.32 Å, 1 Sr at 3.04 Å and 3 Rb (1 at 3.34 and 2 at 3.63 Å)", "S3": "1 Sb at 2.34 Å, 2 Sr at 3.06 and 3.12 Å and 2 Rb at 3.46 and 3.53 Å"}, "lowest_mixture_of_other_formulas": [{"formula": "Sr6Sb6S17", "space_group": "P2_12_12_1", "share_of_atoms": 0.518, "formation_energy_eV_per_atom": -1.249, "structure_is_from": "the Materials Project"}, {"formula": "Rb3SbS4", "space_group": "Pnma", "share_of_atoms": 0.286, "formation_energy_eV_per_atom": -1.087, "structure_is_from": "the Materials Project"}, {"formula": "Rb2S5", "space_group": "P2_12_12_1", "share_of_atoms": 0.125, "formation_energy_eV_per_atom": -0.74, "structure_is_from": "the Materials Project"}, {"formula": "SrS", "space_group": "Fm-3m", "share_of_atoms": 0.071, "formation_energy_eV_per_atom": -2.489, "structure_is_from": "the Materials Project"}], "energy_above_that_mixture_meV_per_atom": 14}, "structure": {"cell": {"a": 7.032, "b": 6.941, "c": 8.934, "beta": 107.42}, "sites": [["Rb", "2e", 0.2338, 0.25, 0.4369], ["Sr", "2e", 0.266, 0.25, 0.9433], ["Sb", "2e", 0.7171, 0.25, 0.8154], ["S", "2e", 0.9155, 0.25, 0.0769], ["S", "2e", 0.9131, 0.25, 0.6474], ["S", "4f", 0.5021, 0.0111, 0.2263]], "relaxed_in": "r²SCAN+rVV10", "before_relaxation": {"source": "a calculated one from the Alexandria database", "space_group": "P2_1/m", "cell": {"a": 7.171, "b": 7.095, "c": 9.216, "beta": 106.66}, "sites": [["Rb", "2e", 0.2378, 0.25, 0.4371], ["Sr", "2e", 0.2688, 0.25, 0.9446], ["Sb", "2e", 0.725, 0.25, 0.8224], ["S", "2e", 0.9211, 0.25, 0.0753], ["S", "2e", 0.922, 0.25, 0.6584], ["S", "4f", 0.4928, 0.0076, 0.2186]]}}, "notes_on_the_results": {"notes": ["Through its 8 S, Sr shares edges with 4 Sr and 4 Sb, and corners with 2 Sr. Through its 4 S, Sb shares edges with 4 Sr. That count leaves out Rb.", "The formation energy is relative to bcc Rb, fcc Sr (ferromagnetic in r²SCAN+rVV10, unlike the real metal; the moments lower that metal by about 8 meV per Sr atom), rhombohedral Sb and orthorhombic S₈.", "The relaxed crystal is itself among the listed phases, one from Alexandria.", "No moments survive from a start with parallel spins.", "The band gap is direct, at Γ."], "on_the_method": {"known_error": "On compounds with a large volume per atom in our tests, it missed measured formation enthalpies by 0.06 eV per atom and volumes by 1.7% on average. Its competing phases and elements may have used any of our builds. Put on one zero, their energies agreed within 0.13 meV per atom in nine of ten, but about one magnetic run in fifty ended in another state."}}, "run_times": {"relaxation_and_ground_state": ["The learned potential PET-MAD, first guess at the structure, which DFT may not use (14 atoms): 13 s on 4 vCPUs (AMD EPYC).", "r²SCAN+rVV10 single point, 2 runs (14 atoms): 17 s (18 k-points) and 18 s (24 k-points, spin-polarised) on 4 vCPUs (Intel Xeon).", "r²SCAN+rVV10 single point (14 atoms, 96 k-points): 18 s on 16 vCPUs (Intel Xeon).", "r²SCAN+rVV10 relaxation (14 atoms, 24 k-points, 6 steps): 21 s on 16 vCPUs (Intel Xeon).", "r²SCAN+rVV10 single point with band energies (14 atoms, 24 k-points, bands at 75 k-points): 9 s on 16 vCPUs (AMD EPYC).", "r²SCAN+rVV10 single point with band energies (14 atoms, 24 k-points, bands at 5 k-points): 14 s on 4 vCPUs (Intel Xeon).", "r²SCAN+rVV10+SOC single point with band energies (14 atoms, 18 k-points, bands at 11 k-points): 23 s on 16 vCPUs (Intel Xeon).", "Together these used 23 vCPU-minutes."]}}